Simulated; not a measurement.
{"formula": "Ag2Mg2SeO6", "space_group": "C2/m", "property": "surface energy and band edges", "of": {"face": "(1 3 -1)", "termination": "O, with 2 O at 0.25 Å beneath it as cut"}, "method": {"name": "r²SCAN on a slab, with HSE06 for the band edges that are marked so", "program": "dft", "known_error": "In our tests on ten faces, ionisation energies were on average 0.4 eV off in HSE06 and 0.8 in r²SCAN, and up to 1.1 and 1.7 too low (MgO), and seven faces' affinities 0.3 and 0.4 eV off on average, and up to 0.9 and 1.2; the surface energy is untested."}, "notes": ["The slab is bare and stoichiometric. A learned potential (PET-OMat) chose its cut and starting positions, from which r²SCAN relaxed it, with its middle held. A reconstruction may have been missed.", "The remaining notes are on the crystal's structure and ground state.", "r²SCAN puts Cu's and Ag's filled d levels too high, so such a compound's gap is typically 0.8 to 1.5 eV too narrow, and can close."], "values": {"surface_energy_J_per_m2": 0.79, "ionisation_energy_eV": 5.8, "electron_affinity_eV": 4.49, "ionisation_energy_hse06_eV": 6.48, "electron_affinity_hse06_eV": 4.13, "gap_at_face_eV": 1.31, "tensile_surface_stress_averaged_over_directions_N_per_m": 0.5, "outer_atoms_move_out_from_slab_middle_A": {"O": -0.09}}, "structure": {"cell": {"a": 5.136, "b": 8.961, "c": 6.12, "beta": 93.85}, "sites": [["Ag", "4g", 0, 0.1594, 0], ["Mg", "4h", 0, 0.3359, 0.5], ["Se", "2c", 0, 0, 0.5], ["O", "4i", 0.3008, 0, 0.6583], ["O", "8j", 0.1342, 0.1503, 0.3348]], "relaxed_in": "r²SCAN", "starting_structure": "a calculated one from the Alexandria database", "slab": {"atoms": 88, "thickness_A": 19.3, "surface_cell": {"a": 7.72, "b": 8.14, "gamma": 111.7}}}, "ground_state": {"method": "r²SCAN", "program": "dft", "energy_above_hull_meV_per_atom": 37, "magnetic_order": "none"}, "notes_on_the_results": {"notes": ["The cut breaks 6.9 Mg–O (2.07 to 2.09 Å) and 3.4 Se–O (1.84 Å) bonds per nm², besides 3.4 Ag–Ag (2.86 to 3.04 Å) contacts, for the two new faces together."]}, "run_times": {"this_property": ["The learned potential PET-OMat, first guess at the structure, which DFT may not use (11 atoms): 12 s on 4 vCPUs (AMD EPYC).", "The learned potential PET-OMat, screening and relaxations of candidate slabs, 3 runs (at most 128 atoms): from 61 s (1 face) to 7.3 min (15 faces) on 16 vCPUs (Intel Xeon), summing to 9.5 min.", "r²SCAN relaxation in a fixed cell, 6 runs (cell with vacuum): from 12 s (33 atoms, 25 k-points, 3 steps) to 38 s (88 atoms, 6 k-points, 5 steps) on 16 vCPUs (AMD EPYC), summing to 2.0 min.", "r²SCAN single point, 6 runs (cell with vacuum): from 8 s (22 atoms, 36 k-points) to 39 s (88 atoms, 9 k-points) on 16 vCPUs, summing to 2.1 min.", "r²SCAN single point, 6 runs: from 7 s (11 atoms, 90 k-points) to 29 s (33 atoms, 16 k-points, cell with vacuum) on 4 vCPUs (AMD EPYC), summing to 89 s.", "r²SCAN single point with band energies, 3 runs (cell with vacuum): from 28 s (55 atoms, 16 k-points, bands at 29 k-points) to 61 s (88 atoms, 9 k-points, bands at 20 k-points) on 16 vCPUs (AMD EPYC), summing to 2.0 min.", "r²SCAN single point with band energies, 2 runs (11 atoms, bands at 1 k-point): 9 s (48 k-points) and 13 s (108 k-points) on 4 vCPUs (Intel Xeon).", "HSE06 single point, 4 runs: from 11 s (11 atoms, 108 k-points) to 56 s (55 atoms, 4 k-points, cell with vacuum) on 16 vCPUs (AMD EPYC), summing to 2.0 min.", "Together these used 4.9 vCPU-hours.", "These runs were for 3 cuts of its faces together."]}}